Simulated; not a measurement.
{"formula": "BaMgCdBr6", "space_group": "P-31c", "property": "Bader charges", "method": {"name": "r²SCAN+rVV10, with Bader's analysis of the density", "program": "our DFT code", "known_error": "In our tests on over 100 crystals, our DFT code's and VASP's mean charges of an element differed by 0.01 e in the median, and by about 0.3 e at most, in perchlorates, where our DFT code's match a calculation with all the electrons."}, "notes": ["A Bader charge is not an oxidation state: in a salt it's usually smaller, and in an alloy it also counts how the atoms share the space.", "Our own script averages the atoms' charges, and gives any maximum of the density on a bond between two like atoms of a non-metal or metalloid to those atoms.", "The remaining notes are on the crystal's structure and ground state.", "The gap of a halide in r²SCAN+rVV10 is typically 25 to 35% too narrow, by our tests."], "structure": {"cell": {"a": 7.041, "c": 13.72}, "sites": [["Ba", "2b", 0, 0, 0], ["Mg", "2c", "1/3", "2/3", 0.25], ["Cd", "2d", "2/3", "1/3", 0.25], ["Br", "12i", 0.0101, 0.3754, 0.1362]], "relaxed_in": "r²SCAN+rVV10", "starting_structure": "a calculated one from the Alexandria database"}, "values": {"mean_charges_e": {"Ba": 1.6, "Mg": 1.72, "Cd": 1.11, "Br": -0.74}, "mean_basin_volumes_Å3": {"Ba": 28.8, "Mg": 6.0, "Cd": 16.9, "Br": 39.9}}, "ground_state": {"method": "r²SCAN+rVV10", "program": "our DFT code", "energy_above_hull_meV_per_atom": 60, "magnetic_order": "none"}, "run_times": {"this_property": ["Our DFT code, r²SCAN+rVV10 single point with Bader charges (18 atoms, 75 k-points): 17 s on 16 vCPUs (Intel Xeon)."]}}